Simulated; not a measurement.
{"subject": "Diffusion of one Ag adatom on Mo(110)", "series": ["Adatoms on Mo(110), in which the adatom changes", "Ag adatoms on metals' bcc (110) faces, in which the substrate's metal changes"], "substrate": "The cell has Mo₆₄ and one adatom, in 10.89 × 10.89 Å at 109°, and is 22.2 Å high. It was cut from the bcc crystal (a = 3.143 Å in r²SCAN+rVV10), with close-packed rows along x, and its lowest 32 atoms are held. The clean slab was relaxed in each semilocal method, also from one random shake, which found nothing lower by over 0.02 eV. No other reconstruction was tried, whatever the real face does.", "method": {"r²SCAN+rVV10": "Plane-wave PAW in the DFT code, with a cutoff of 450 eV (the middle of a smooth one), 3 × 3 k-points centred on Γ, Gaussian smearing of 0.15 eV extrapolated to zero, and a dipole correction. Sites and saddles were run without spin, unless a test of each found a lower magnetic state. Each site and saddle is converged to 0.03 eV/Å on DFT's own forces, and each saddle's DFT curvature along its path is negative or nearly zero, unless a doubt says otherwise. Forces had an SCF tolerance of 1e-6 eV an atom, which is looser than the default. Each energy had the default, and the program's search for lower electronic states.", "PBEsol": "Converged in the same way at its own lattice constant (-0.4%), with a cutoff of 420 eV. Its points began at r²SCAN+rVV10's, and it had no search of its own for other sites or paths.", "RPBE": "Converged in the same way at its own lattice constant (+1.0%), with a cutoff of 420 eV. Its points began at r²SCAN+rVV10's, and it had no search of its own for other sites or paths.", "search": "The learned potential PET-MAD-S v1.6.0 and then PET-OMat-S v1.0.0, corrected to this case's 10 r²SCAN+rVV10 points, proposed the structures. From 6 unlike places it found 1 site and traced 2 paths between sites, and 6 exchanges with one surface atom, of which DFT followed the lowest if it came within about 0.6 eV of the hops. Every energy here is DFT's, but which sites a saddle joins, and the stability of each point in other directions, rest on that corrected potential. An exchange that DFT didn't follow can still end far below the adatom's lowest site.", "left_out": "The energies have no zero-point or thermal part, and no spin–orbit coupling. The cell is neutral, and the surface has no defects but those named."}, "known_errors": ["Against 87 measured barriers on flat faces, mostly of metals, r²SCAN+rVV10's median error is 26% (0.08 eV), more often too high than too low, which misses our mark of 20%. Between cases that share an adatom or a substrate and differ by over 0.1 eV, it has the right order in 169 of 186 pairs, with a mean error of 47% of the mean difference. The measurements have errors too, and those of different laboratories sometimes differ severalfold. On the 67 that all three have, the median errors are 25% in r²SCAN+rVV10, 26% in PBEsol and 19% in RPBE.", "Against 26 measured adsorption energies of metal atoms, nearly all on metals, r²SCAN+rVV10's median error is 26% (0.53 eV; always guessing the measured median gives 15%), and it binds too strongly in 21. That misses our mark of 10%.", "A harder search from other starts, begun on another potential, was made for 24 random cases of this sort. It changed none of 31 barriers by over 0.03 eV, and 2 more had a value in only one of the searches. Rearranged structures are only met by chance, and it met one over 0.1 eV below the usual search's lowest in 1 of those cases. In one its lowest site was 1.6 eV (20%) higher.", "In 15 random cases on flat metals, two more layers with a finer k-mesh and more vacuum changed barriers by a mean of 0.01 eV (2% of their mean size) and at most 0.03 eV, and adsorption energies by a mean of 0.04 eV (1% or less of their mean size) and at most 0.14 eV. In 1 case the larger cell gave no barrier. In one more the two cells' lowest sites were unlike structures, 2.8 eV apart.", "In 11 random cases on flat metals, a wider cell changed barriers by a mean of 0.01 eV (3% of their mean size) and at most 0.07 eV, and adsorption energies by a mean of 0.04 eV (1% of their mean size) and at most 0.11 eV. In one more the two cells' lowest sites were unlike structures, 1.1 eV apart."], "meanings": "An adsorption energy is from the clean slab and the free atom, and is negative where the atom binds. A barrier for hopping is the highest saddle on the lowest route that was found from the adatom's lowest site to a copy of it, less that site's energy. A structure counts as rearranged, and not as a site, if an atom of the slab has left its place, or if the adatom lies over 2 Å below where it would touch the slab from above (by covalent radii).", "energies_eV": {"barrier for hopping, in the easiest direction": {"r²SCAN+rVV10": 0.185, "PBEsol": 0.19, "RPBE": 0.136}, "adsorption energy": {"r²SCAN+rVV10": -3.065, "PBEsol": -3.031, "RPBE": -2.242}}, "agreement_between_methods": ["The barrier for hopping spans 0.054 eV among these 3 methods, or 32% of their mean size.", "The adsorption energy spans 0.823 eV among these 3 methods, or 30% of their mean size.", "They agree on the sign of each energy that more than one of them gives."], "rates_per_second": {"about": "At 25, 100, 250 and 400 °C, for crossing one copy of that saddle from the site that its barrier counts from, by transition-state theory with no tunnelling or recrossing. Every method takes r²SCAN+rVV10's prefactors, which treat the adatom alone, on a held slab, as a quantum harmonic oscillator. The prefactors haven't been checked against measurements, and an error of 0.1 eV in a barrier changes a rate 49-fold at 25 °C and 5.6-fold at 400 °C.", "hopping, in the easiest direction": {"prefactor": "6.4e11, 6.4e11, 6.4e11, 6.4e11 (from vibrations of 0.6, 2.1 and 3.9 THz at the site, and 2.0 and 3.9 THz across the saddle)", "note": "The barrier is under 3 kT from 400 °C in RPBE. The motion is then no longer by separate hops, and the rate is only a scale.", "r²SCAN+rVV10": "4.8e8, 2.0e9, 1.1e10, 2.6e10", "PBEsol": "3.9e8, 1.7e9, 9.4e9, 2.4e10", "RPBE": "3.2e9, 9.3e9, 3.1e10, 6.1e10", "fastest_over_slowest": "8.2, 5.4, 3.3, 2.5"}}, "routes_in_r²SCAN+rVV10": {"barrier for hopping, in the easiest direction": "Routes of this height span the whole plane. On the corrected potential one of them has 1 move, of 2.7 Å, and advances by (0.9, -2.6) Å."}, "sites_and_saddles_in_r²SCAN+rVV10": {"lowest site": {"place": "a long bridge (the lattice's own site)", "nearest_neighbours_A": "2 Mo at 2.74, 1 Mo at 3.08, 1 Mo at 3.11", "height_over_the_clean_slab's_outermost_atom_A": 2.19, "most_displaced_atom_of_the_slab": "Mo, by 0.04 Å", "adatom's_Bader_charge_e": -0.25, "adatom's_Hirshfeld_moment_muB": 0.0, "change_in_the_work_function_eV": -0.29, "atoms_around_the_adatom_A": "Ag 0.00 0.00 0.00; Mo 0.95 1.30 -2.21; Mo -0.91 -1.33 -2.21; Mo -1.79 1.27 -2.16; Mo 1.83 -1.29 -2.15; Mo 0.02 -0.01 -4.33"}, "saddle of the hop": {"energy_over_the_lowest_site_eV": 0.185, "place": "a short bridge", "nearest_neighbours_A": "2 Mo at 2.70", "height_over_the_clean_slab's_outermost_atom_A": 2.29, "most_displaced_atom_of_the_slab": "Mo, by 0.06 Å", "adatom's_Bader_charge_e": -0.21, "adatom's_Hirshfeld_moment_muB": 0.0, "change_in_the_work_function_eV": -0.32, "adatom's_rough_share_of_the_motion_along_the_path": 0.99, "atoms_around_the_adatom_A": "Ag 0.00 0.00 0.00; Mo -0.48 1.33 -2.30; Mo 0.49 -1.33 -2.30; Mo -2.25 -1.27 -2.27; Mo 2.26 1.27 -2.27; Mo -3.18 1.28 -2.27; Mo 3.18 -1.29 -2.27"}}, "clean_surface": {"work_function_eV": {"r²SCAN+rVV10": 4.75, "PBEsol": 4.72, "RPBE": 4.43}, "top_layer's_d_band_centre_from_the_Fermi_level_eV": {"r²SCAN+rVV10": {"Mo": -0.22}}}, "free_atom": {"moment_muB": {"r²SCAN+rVV10": 1.0, "PBEsol": 1.0, "RPBE": 1.0}}, "run_times": ["r²SCAN+rVV10 relaxation of a bulk metal in the DFT code (1 atoms): 9 s on 8 vCPUs (AMD EPYC).", "r²SCAN+rVV10 relaxation of a clean slab (64 atoms): 388 s on 16 vCPUs (AMD EPYC).", "search for sites and paths on the learned potential PET-MAD-S v1.6.0 (65 atoms): 94 s on 8 vCPUs (Intel Xeon).", "r²SCAN+rVV10 single points that steer the search in the DFT code, 2 runs (65 atoms): 96 to 183 s each on 16 vCPUs (AMD EPYC, AMD EPYC 9755).", "search for sites and paths on the learned potential PET-OMat-S v1.0.0, corrected to the DFT points so far, 2 runs (65 atoms): 129 to 248 s each on 8 vCPUs (AMD EPYC, Intel Xeon).", "r²SCAN+rVV10 points that settle a minimum, and its search for lower states, in the DFT code (65 atoms): 935 s on 16 vCPUs (Intel Xeon).", "r²SCAN+rVV10 points that settle a saddle, and its search for lower states, in the DFT code (65 atoms): 817 s on 16 vCPUs (Intel Xeon 6975P-C).", "r²SCAN+rVV10 single point of a clean slab, with the search for lower states, in the DFT code (64 atoms): 391 s on 16 vCPUs (AMD EPYC).", "r²SCAN+rVV10 states of a free atom in the DFT code (1 atoms): 28 s on 8 vCPUs (AMD EPYC).", "r²SCAN+rVV10 single points for the adatom's vibrations in the DFT code, 2 runs (65 atoms): 278 to 461 s each on 16 vCPUs (AMD EPYC 9755, Intel Xeon 6975P-C).", "PBEsol relaxation of a bulk metal in the DFT code (1 atoms): 7 s on 8 vCPUs (AMD EPYC).", "PBEsol relaxation of a clean slab, 2 runs (64 atoms): 19 to 195 s each on 16 vCPUs (AMD EPYC).", "PBEsol single point of a clean slab, with the search for lower states, in the DFT code (64 atoms): 199 s on 16 vCPUs (AMD EPYC).", "PBEsol states of a free atom in the DFT code (1 atoms): 9 s on 8 vCPUs (AMD EPYC).", "PBEsol points that settle a minimum, and its search for lower states, in the DFT code (65 atoms): 293 s on 16 vCPUs (Intel Xeon).", "PBEsol points that settle a saddle, and its search for lower states, in the DFT code (65 atoms): 519 s on 16 vCPUs (Intel Xeon).", "RPBE relaxation of a bulk metal in the DFT code (1 atoms): 7 s on 8 vCPUs (AMD EPYC).", "RPBE relaxation of a clean slab, 2 runs (64 atoms): 21 to 323 s each on 16 vCPUs (AMD EPYC).", "RPBE single point of a clean slab, with the search for lower states, in the DFT code (64 atoms): 215 s on 16 vCPUs (AMD EPYC).", "RPBE states of a free atom in the DFT code (1 atoms): 10 s on 8 vCPUs (AMD EPYC).", "RPBE points that settle a minimum, and its search for lower states, in the DFT code (65 atoms): 528 s on 16 vCPUs (Intel Xeon).", "RPBE points that settle a saddle, and its search for lower states, in the DFT code (65 atoms): 553 s on 16 vCPUs (AMD EPYC)."]}